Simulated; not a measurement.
{"defect": "a vacancy of O", "passivant": "F", "place": "2.0 Å into the amorphous HfO₂ from interface 1, amorphous In₂O₃ under amorphous HfO₂", "stack": "amorphous HfO₂ on amorphous In₂O₃", "series": ["the passivants of one O vacancy (at O224, a vacancy of O) in a stack of amorphous HfO₂ on amorphous In₂O₃, by the passivant", "F at the O vacancy of amorphous HfO₂ in a stack of amorphous HfO₂ on amorphous In₂O₃, by its depth at interface 1, amorphous In₂O₃ under amorphous HfO₂"], "model": "The clean cell has 250 atoms and is 11.0 × 11.0 Å in the plane. It repeats 14 Å of amorphous In₂O₃ and 12 Å of amorphous HfO₂, with no vacuum. The periodic stack has 14 Å of amorphous In₂O₃ and 12 Å of amorphous HfO₂, with two abrupt interfaces and no hydrogen. Both glasses were melted and quenched together, with walls to keep their cations from mixing, on the learned potential NEP89, and then annealed on the learned potential PET-MAD, while a restraint kept the layers from polarising along the normal. This one was chosen from 8 that r²SCAN relaxed, by their energies, gaps, built-in fields and odd coordinations. r²SCAN aged it by keeping whichever of 420 local disturbances lowered it without ordering the glass further, and relaxed its atoms and its period at a fixed area. It is one model of many possible local structures.", "method": "Plane-wave PAW DFT in our DFT code, with waves that fade out about a cutoff of 510 eV and end at 561, the one k-point (¼, ¼, ¼) and 0.01 eV of Gaussian smearing. The meta-GGA r²SCAN and the screened hybrid HSE06 each relaxed all the atoms, at a fixed lattice. The learned potential PET-MAD, which knows no charge, relaxed 40 starts of the bare defect and 46 with the passivant, and proposed their forms. Rough neutral single points, and then the relaxed states' orbitals, suggested which charges could be stable with the Fermi level between about -0.3 and 3.6 eV on HSE06's scale below. No charge past ±4 was tried, nor past ±2 in a cell that differs from the clean one only by an O atom or an added H. r²SCAN relaxed the likeliest forms, and any that were built by rule, with the charge +2, +1 or 0 when bare and +1 or 0 with the passivant. In each charge that the bare defect or the passivated one held, it also relaxed any new form among the lowest two that another learned potential found from those forms and 32 or more distortions. For the bare and the passivated defect that search had two rounds, whose starts and forms are counted together, repeats included. The second had more and other distortions, and handed up to twice as many forms to r²SCAN. HSE06 relaxed the lowest of them, and further starts. Each charge's lowest state was then solved again with a free spin and a search for lower electronic states. A charge counts only if it stays at the defect, and its periodic images are removed by this study's own solution of Komsa and Pasquarello's model for layered dielectrics. The single points are only of the charges that HSE06 holds. So small a cell can't show a shallow level. A layer's band edges are calculated apart, in the same functional on a k-mesh, and lined up by the potential at its inner atoms. They are the bulk material's, and lack a thin layer's confinement, though a monolayer's are those of the lone sheet. A crystal's have r²SCAN's shift from spin–orbit coupling, which nothing else has, and a glass's lie in the tails of its bands. No energy has vibrations or temperature.", "known_errors": "Against 10 measured activation energies of H₂'s reaction with dangling bonds and of the H's loss, with zero-point terms, HSE06 was 0.35 eV off on average (16% of their size). That missed our marks, but beat predicting no change between like cases. The others' mean misses were: HISS 0.36 eV (17%), r²SCAN 0.39 eV (18%). At the Si and Ge of a channel, its barriers counted from H₂ in the gas were on average 0.33 eV too low (21%), and its energies to free an H atom 0.48 eV too high (18%). Some of the measured barriers count from H₂ dissolved in the oxide, which could move that first error by 0.1 eV (6%) either way. Those are all in Si, SiGe, SiC or SiO₂, and no other material's, passivant's or step's energy was checked. r²SCAN's anharmonic X–H stretches were on average 2.6% from 12 measured ones, some of them on free surfaces. That failed our check, as it did no better between like cases than predicting no change. Against 10 measured levels of dangling bonds at Si and SiC under SiO₂, HSE06 was 0.58 eV off on average (28% of the gap). That failed our check, as it did no better between like cases than predicting no change. On Si its +1/0 levels were on average 0.31 eV too low (28%), and its 0/−1 levels 0.13 eV too high (12%). On SiC those of a C adatom over a second-layer C, which may not be the measured centre, were 2.01 eV too high (62%). Against 46 measured levels of main-group defects in bulk crystals, placed in the middle of such stacks' channels, HSE06 gave a value for 43, and was 0.13 eV off on average (7% of the gap). That missed our marks, but beat predicting no change between like cases. Against 24 measured levels of transition metals placed likewise, HSE06 was 0.18 eV off on average (13% of the gap). That passed our check. Against 9 measured levels in insulators, which are less surely assigned, HSE06 gave a value for 7, and was 0.54 eV off on average (8% of the insulator's calculated gap), mostly too low. That missed our marks, but beat predicting no change between like cases. Against 36 measured valence offsets at insulators, HSE06 was 0.73 eV off on average (36% of their size), mostly too low. That missed our marks, but beat predicting no change between like cases. HSE06's isotropic hyperfine couplings were a median of 22% from 9 measured ones. That missed our marks, but beat predicting no change between like cases. A 4×4 k-mesh moved r²SCAN's formation energies of seven defects by up to 0.03 eV (about 1%) in a stack on Si that is 12 Å wide, and a Si vacancy's by 0.18 eV (about 5%) in one of 11 Å. The search for forms had one round unless the method says two, and it can miss a lower one, above all in a glass. After one round, a harder search put some charge over 0.1 eV lower in r²SCAN in 18 of 70 random defects, by 0.55 eV on average (19% of those formation energies) and up to 1.3. After two, a third round did so in 8 of 50 others, by 0.47 eV on average (23% of those formation energies) and up to 1.0. A state with fewer than two unpaired electrons had our DFT code's light search for lower electronic states, and its standard one lowered none of 180 such states. In 139 defects, VASP's r²SCAN levels on the same structures differed by 0.02 eV on average (0.8% of the first layer's HSE06 gap). In 73 cases drawn at random, a wider search from another seed found a passivated form over 0.1 eV lower in r²SCAN for 21, by up to 3.44 eV (74% of its binding energy). In 69 cases, VASP's r²SCAN binding energy on the same structures differed by 0.03 eV on average (0.5%).", "notes": ["The lone interstitial: In HSE06's charge −1 it brings the new bonds In13–O174, Hf133–F251, Hf136–F251 and Hf140–F251.", "Bare: No vacancy was annealed. An ionic glass can close up around an ionised one, so charge +2 may reach lower forms, which would raise its levels. In two bulk cells of amorphous IGZO, anneals gained 0.5 to 0.9 eV, though much of that may have been the glass's own ageing.", "Bare: The defect may have further levels in its own layer's wider gap, since a charge whose orbital lies in the bands of amorphous In₂O₃ can't be kept on it here.", "Bare: At a level outside the gap of amorphous In₂O₃, one of the two charges would in time give its carrier to those bands. It stays at the defect here, since this thin cell's gap is wider or its own atoms hold it.", "With the passivant: Other charges were tried only in r²SCAN, which gave none that HSE06 took up. This cell can't show a shallow level.", "With the passivant: The defect may have further levels in its own layer's wider gap, since a charge whose orbital lies in the bands of amorphous In₂O₃ can't be kept on it here.", "Bare: In HSE06's charge +2 the atoms that have moved or rebonded reach nearly or right across the cell, so that form may need its own periodic images. "], "conventions": "Edges, levels and orbitals count from each functional's own valence edge of amorphous In₂O₃, where that layer comes nearest to the bare defect, though a lone interstitial inside that layer counts from the edge at its own place. A built-in field makes that edge vary with depth, which moves any energy that changes the charge. A binding energy is what it takes to remove the passivant, and a reaction energy is negative where passivation gives energy off. An energy at an edge or at mid-gap has the Fermi level there in amorphous In₂O₃, and each defect in its lowest held charge. Atoms keep their numbers in the clean stack, added ones follow those, and z runs across the layers. Each near atom is at its periodic image nearest the defect, so a bond may cross the cell's edge. An IAO charge is an atom's charge in our DFT code's intrinsic atomic orbitals.", "band_edges_eV": {"HSE06": {"amorphous In₂O₃": {"valence": 0.0, "conduction": 2.04}, "amorphous HfO₂": {"valence": -0.28, "conduction": 5.27}}, "HISS": {"amorphous In₂O₃": {"valence": 0.0, "conduction": 2.96}, "amorphous HfO₂": {"valence": -0.31, "conduction": 6.05}}, "TASK": {"amorphous In₂O₃": {"valence": 0.0, "conduction": 2.02}, "amorphous HfO₂": {"valence": -0.29, "conduction": 5.03}}, "r²SCAN": {"amorphous In₂O₃": {"valence": 0.0, "conduction": 1.12}, "amorphous HfO₂": {"valence": -0.28, "conduction": 4.16}}}, "binding_energy_eV": {"against a free F atom": {"at the valence edge": {"r²SCAN": 3.83}, "at mid-gap": {"r²SCAN": 4.39}, "at the conduction edge": {"HSE06": 4.73, "r²SCAN": 4.95}}}, "effect on the gap of amorphous In₂O₃": {"bare, it has the charge +2 across the gap, as a fixed charge or an ionised donor; with the passivant, it has the charge +1 across the gap, as a fixed charge or an ionised donor": ["HSE06", "HISS", "r²SCAN"]}, "lowest_held_charges_as_the_Fermi_level_rises_through_that_gap": {"bare": {"HSE06": ["+2"], "HISS": ["+2"], "TASK": ["+2"], "r²SCAN": ["+2"]}, "passivated": {"HSE06": ["+1"], "HISS": ["+1"], "r²SCAN": ["+1"]}}, "charge_transition_levels_eV": {"passivated": "No deep level was found."}, "agreement_of_the_functionals": {"spread_of_the_binding_energy_at_mid-gap": "0.68 eV, or 18% of HSE06's binding energy", "all_give_the_reaction_with_the_elements_one_sign": true, "all_give_one_effect_on_the_gap": true}, "bare_at_mid-gap_in_HSE06": [{"charge": "+2", "net_spin_moment_mu_B": 0, "atoms": [{"atom": "Hf145", "bonds_angstrom": {"O207": 1.976, "O231": 2.004, "O204": 2.011, "O191": 2.016, "O68": 2.203}, "iao_charge": 1.59, "iao_charge_in_the_clean_stack": 1.61}, {"atom": "In31", "bonds_angstrom": {"O237": 2.049, "O56": 2.054, "O190": 2.114, "O191": 2.159, "O218": 2.26}, "iao_charge": 1.17, "iao_charge_in_the_clean_stack": 1.18}, {"atom": "Hf139", "bonds_angstrom": {"O197": 1.973, "O107": 2.032, "O237": 2.037, "O113": 2.083, "O243": 2.42, "O250": 2.424, "O220": 2.727}, "iao_charge": 1.61, "iao_charge_in_the_clean_stack": 1.65}, {"atom": "Hf149", "bonds_angstrom": {"O243": 1.973, "O93": 2.025, "O190": 2.044, "O95": 2.097, "O218": 2.164, "O219": 2.584}, "iao_charge": 1.54, "iao_charge_in_the_clean_stack": 1.56}, {"atom": "O129", "bonds_angstrom": {"Hf169": 2.054, "Hf131": 2.107, "Hf166": 2.119}, "bond_angles_degrees": [102.8, 104.1, 121.2], "iao_charge": -0.77, "iao_charge_in_the_clean_stack": -0.78}, {"atom": "Hf147", "bonds_angstrom": {"O190": 1.999, "O203": 2.064, "O201": 2.144, "O174": 2.169, "O102": 2.172, "O185": 2.197}, "iao_charge": 1.66, "iao_charge_in_the_clean_stack": 1.64}, {"atom": "Hf166", "bonds_angstrom": {"O177": 2.04, "O174": 2.072, "O129": 2.119, "O183": 2.126, "O68": 2.185, "O204": 2.217, "O98": 2.276}, "iao_charge": 1.53, "iao_charge_in_the_clean_stack": 1.5}, {"atom": "O197", "bonds_angstrom": {"Hf139": 1.973, "Hf141": 1.979}, "bond_angles_degrees": [111.5], "iao_charge": -0.74, "iao_charge_in_the_clean_stack": -0.74}], "distances_across_the_defect_angstrom": {"In31–Hf149": 3.09, "Hf145–In31": 3.57, "In31–Hf139": 3.6, "Hf139–Hf149": 4.12, "Hf145–Hf139": 4.56, "Hf145–Hf149": 4.97}, "new_bonds_angstrom": {"In29–O116": 2.44, "In31–O218": 2.26, "Hf139–O220": 2.73, "Hf139–O250": 2.42, "Hf149–O219": 2.58}, "broken_bonds_angstrom": {"O129–Hf147": 3.03, "Hf166–O197": 3.22}, "largest_move_of_a_host_atom_angstrom": {"within 5 Å": 0.65, "beyond": 0.35}, "included_correction_for_periodic_images_eV": 0.17}], "passivated_in_HSE06": [{"charge": "+1", "net_spin_moment_mu_B": 0, "atoms": [{"atom": "F251", "bonds_angstrom": {"In31": 2.209, "Hf145": 2.276, "Hf149": 2.347}, "bond_angles_degrees": [90.4, 99.4, 154.2], "iao_charge": -0.52}], "new_bonds_angstrom": {"In31–F251": 2.21, "Hf139–O250": 2.37, "Hf145–F251": 2.28, "Hf149–F251": 2.35}, "largest_move_of_a_host_atom_angstrom": {"within 5 Å": 0.43, "beyond": 0.21}, "included_correction_for_periodic_images_eV": 0.05, "near_atoms_angstrom": {"F251": [0.0, 0.0, 0.0], "In31": [-1.51, 0.43, -1.56], "Hf145": [1.26, 1.89, -0.17], "Hf149": [-1.5, -1.45, 1.07], "O191": [-0.04, 1.94, -1.77], "O207": [-0.06, 2.35, 1.24], "O243": [-0.43, -2.62, -0.2], "O197": [2.2, -1.48, -0.55], "O218": [-2.24, 0.49, 1.55], "O190": [-2.55, -1.04, -0.58], "O204": [2.5, 0.87, 1.06], "O95": [-0.52, -0.8, 2.79], "O237": [-0.56, -0.93, -2.75], "Hf139": [0.95, -2.1, -1.94], "Hf132": [-0.81, 1.28, 2.98], "O68": [3.2, 1.54, -1.25], "O56": [-3.18, 1.65, -1.3]}}], "charges_tried_and_not_held_with_the_passivant": {"r²SCAN": {"0": "an electron lay in the stack's own empty states, wholly or in part"}}, "run_times": ["r²SCAN relaxation in our DFT code, 34 runs (249 to 251 atoms): 114 to 1,240 s each on 16 vCPUs (AMD EPYC, Intel Xeon).", "search of the defect's forms with the learned potential PET-MAD, 6 runs (249 to 251 atoms): 194 to 449 s each on 16 vCPUs (AMD EPYC, Intel Xeon).", "r²SCAN single point with a search for lower states in our DFT code, 4 runs (249 to 251 atoms): 163 to 190 s each on 32 vCPUs (AMD EPYC).", "r²SCAN rough single points on the proposed forms in our DFT code, 13 runs (249 to 251 atoms): 85 to 318 s each on 16 vCPUs (AMD EPYC, Intel Xeon).", "relaxations with a learned potential, and not DFT, 6 runs (249 to 251 atoms): 7 to 18 s each on one shared H100.", "HSE06 relaxation in our DFT code, 6 runs (249 to 251 atoms): 20 to 52 s each on one H200.", "HSE06 single point with a search for lower states in our DFT code, 5 runs (249 to 251 atoms): 54 to 59 s each on one H200.", "HISS single point with a search for lower states in our DFT code, 4 runs (249 to 250 atoms): 73 to 83 s each on one H200.", "TASK single point with a search for lower states in our DFT code, 3 runs (249 to 250 atoms): 154 to 370 s each on 32 vCPUs (AMD EPYC)."]}